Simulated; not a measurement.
{"formula": "InAlN2", "space_group": "I-42d", "property": "surface energy and band edges", "of": {"face": "(1 0 1)", "terminations": ["In, with N at 0.52 Å beneath it as cut", "N, with Al at 0.32 Å beneath it as cut"]}, "method": {"name": "r²SCAN on a slab", "program": "dft"}, "notes": ["The cut breaks 12.4 In–N (2.16 Å) and 4.1 Al–N (1.90 Å) bonds per nm², for the two new faces together.", "The slab's two sides differ, so its energy and stress are their means, and any pair of numbers is in the order of the terminations.", "The slab is bare and stoichiometric. A learned potential (PET-OMat) chose its cut.", "The remaining notes are on the crystal's structure and ground state.", "The gap in r²SCAN is typically 20 to 30% too narrow, by our tests."], "caution": "Some of these results are doubtful; see the notes after them.", "values": {"mean_surface_energy_J_per_m2": null, "ionisation_energy_eV": null, "electron_affinity_eV": null}, "structure": {"cell": {"a": 4.707, "c": 9.184}, "sites": [["In", "4a", 0, 0, 0], ["Al", "4b", 0, 0, 0.5], ["N", "8d", 0.2985, 0.25, 0.125]], "relaxed_in": "r²SCAN", "starting_structure": "a calculated one from the Alexandria database", "slab": {"atoms": 40, "thickness_A": 20.9, "surface_cell": {"a": 4.71, "b": 5.67, "gamma": 114.5}}}, "ground_state": {"method": "r²SCAN", "program": "dft", "energy_above_hull_meV_per_atom": 35, "magnetic_order": "none"}, "notes_on_the_results": {"notes": ["As cut, the slab has an electric field inside, from a polar cut or from charge that passes between its sides, and it wasn't relaxed. Another termination of this face needn't have one. Such a field tilts a slab's levels, and makes its energy depend on its thickness. So its figures are unreliable, and none is given as a value.", "The remaining notes are on the crystal's structure and ground state.", "Another structure of this formula, one from the Materials Project in space group Pna2_1, lies 22 meV per atom below the crystal."], "on_the_method": {"known_error": "None applies, since it gives no value."}}, "run_times": {"this_property": ["The learned potential PET-OMat, first guess at the structure, which DFT may not use (8 atoms): 8 s on 4 vCPUs (AMD EPYC).", "The learned potential PET-OMat, screening and relaxations of candidate slabs, 5 runs (at most 128 atoms): from 60 s (1 face) to 8.3 min (13 faces) on 16 vCPUs, summing to 14 min.", "r²SCAN relaxation in a fixed cell, 4 runs (cell with vacuum): from 20 s (32 atoms, 9 k-points, 5 steps) to 66 s (80 atoms, 15 k-points, 5 steps) on 16 vCPUs (AMD EPYC), summing to 3.0 min.", "r²SCAN single point, 10 runs: from 7 s (8 atoms, 128 k-points) to 2.2 min (8 atoms, 2,250 k-points) on 4 vCPUs (AMD EPYC), summing to 7.0 min.", "r²SCAN single point, 12 runs (cell with vacuum): from 18 s (48 atoms, 8 k-points) to 2.9 min (48 atoms, 90 k-points) on 16 vCPUs (AMD EPYC), summing to 13 min.", "r²SCAN single point with band energies, 2 runs (cell with vacuum): 54 s (48 atoms, 16 k-points, bands at 38 k-points) and 76 s (80 atoms, 18 k-points, bands at 18 k-points) on 16 vCPUs (AMD EPYC).", "r²SCAN single point with band energies, 2 runs (8 atoms, bands at 1 k-point): 5 s (5×5×5 k-mesh) and 5 s (75 k-points) on 4 vCPUs (AMD EPYC).", "HSE06 single point (8 atoms, 5×5×5 k-mesh): 10 s on 16 vCPUs (AMD EPYC).", "HSE06 single point, 2 runs (cell with vacuum): 3.7 min (32 atoms, 9 k-points) and 28 min (48 atoms, 8 k-points) on 16 vCPUs (AMD EPYC).", "Together these used 17 vCPU-hours.", "These runs were for 6 cuts of its faces together."]}}